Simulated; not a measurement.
{"formula": "LiLaEuS3", "space_group": "C2/m", "property": "orbital make-up of the electronic states", "method": {"name": "r²SCAN, with Löwdin's projections of the states", "program": "our DFT code", "known_error": "In our tests on 61 crystals, our DFT code and VASP agreed within 0.05 eV on a centre and 1 point on a share nine times in ten, but another choice of orbitals often changes a share by 10 to 60% of itself, and typically moves a centre by 0.1 eV, or by 0.3 for an early metal's d and 0.7 for a metal's p."}, "notes": ["Our DFT code projects the states on free atoms' orbitals, made orthogonal by Löwdin's method, and our own script averages over energy, so counts and shares are approximate.", "A shell's centre is the mean energy of the middle 80% of its filled states, over all its element's atoms, and its marks are the means around their 10% and 90% points. Its count includes its share of the bonds, so a formally empty shell has one too.", "Energies are from the Fermi level, and states are counted down to −12 eV, or −17 for La 5d, Eu 5d and S 3p. A shell may have gaps between its marks, so its centre is a mean and needn't be a level. Weight in a distant band can pull a mark far out, and the centre too.", "Densities of states are of both spins, and are converged to about 5%, except beside narrow peaks and in dips. Those at the Fermi level are averaged over about 0.1 eV, so beside a steep edge they take in its tail.", "Most metals' empty p shells aren't projected on, so their neighbours' counts and shares take in part of that weight.", "The d shells of La and Eu are wide enough to take in part of the neighbours' states, so their weight in the filled states and at the Fermi level can be too high.", "The f shell of La is empty in the free atom, so its count is mixed in from other states, and its weight in the filled states and at the Fermi level depends much on the projection.", "These states are calculated without spin–orbit coupling, which would split Eu 4f.", "The remaining notes are on the crystal's structure and ground state.", "r²SCAN can make the volume of a compound of divalent Eu 5% too small.", "r²SCAN can choose the wrong magnetic order in a metal."], "caution": "The crystal's structure or ground state is in some doubt; see the notes after the results.", "values": {"filled_shells": {"La 5d": {"electrons_per_atom": 1.8, "centre_eV": null, "lower_mark_eV": null, "upper_mark_eV": -2.5}, "La 4f": {"electrons_per_atom": 0.2, "centre_eV": -3.15, "lower_mark_eV": -4.2, "upper_mark_eV": -2.0}, "Eu 5d": {"electrons_per_atom": 1.3, "centre_eV": null, "lower_mark_eV": null, "upper_mark_eV": -2.4}, "Eu 4f": {"electrons_per_atom": 6.9, "centre_eV": -0.13, "lower_mark_eV": -0.2, "upper_mark_eV": 0.0}, "S 3p": {"electrons_per_atom": 4.8, "centre_eV": -3.61, "lower_mark_eV": -4.7, "upper_mark_eV": -2.6}}, "states_at_the_fermi_level_per_eV_per_atom": null, "mean_states_per_eV_per_atom_in_ranges_from_the_fermi_level": {"−1.5 to 0 eV": 0.78, "−0.3 to 0 eV": 3.88, "0 to 0.3 eV": 0.056, "0 to 1.5 eV": 0.29}, "shares_at_the_fermi_level_percent": {"Eu 4f": 96, "S 3p": 1, "La 5d": 1, "Eu 5d": 1}, "states_at_the_fermi_level_per_eV_per_atom_of_its_element": null}, "structure": {"cell": {"a": 17.512, "b": 4.043, "c": 8.347, "beta": 104.33}, "sites": [["Li", "4i", 0.0066, 0, 0.3023], ["La", "4i", 0.3333, 0, 0.3992], ["Eu", "4i", 0.3694, 0, 0.9327], ["S", "2a", 0, 0, 0], ["S", "2d", 0, 0.5, 0.5], ["S", "4i", 0.1637, 0, 0.3477], ["S", "4i", 0.1763, 0, 0.8414]], "relaxed_in": "r²SCAN", "starting_structure": "a calculated one from the Open Quantum Materials Database"}, "ground_state": {"method": "r²SCAN", "program": "our DFT code", "energy_above_hull_meV_per_atom": 50, "magnetic_order": "antiferromagnetic", "kind_of_order_is_decided_in_this_method": false}, "notes_on_the_results": {"notes": ["Part of La 5d lies far down, among the s bands, which pull its lower mark down to −12.5 eV, and can pull its centre too, which comes out at −4.84 eV, so neither is given as a value.", "Part of Eu 5d lies far down, among the s bands, which pull its lower mark down to −13.0 eV, and can pull its centre too, which comes out at −5.06 eV, so neither is given as a value.", "No value is given for the states at the Fermi level, since the states vary too steeply with energy there for an average to describe them.", "Within 1.5 eV of the Fermi level the density of states, per eV and atom and averaged over about 0.1 eV, is highest (4.98) at −0.15 eV. It stays above half of that from −0.23 to −0.03 eV. Unaveraged, it is under 0.002, as in a gap or a very light band, from about −2.19 to −0.39 eV.", "The remaining notes are on the crystal's structure and ground state.", "The magnetic order is undecided, since the lowest states are too close to rank with confidence.", "r²SCAN puts europium's filled 4f states too high, which often closes a gap. In that functional the crystal's electrons nearly fill whole bands, so the real one may well be a semiconductor."]}, "run_times": {"this_property": ["Our DFT code, r²SCAN single point with density of states (24 atoms, 243 k-points, 1,156-point k-mesh for the density of states, spin-polarised): 15 min on 16 vCPUs (Intel Xeon)."]}}